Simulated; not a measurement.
{"formula": "Ti2VPt5", "space_group": "Ibam", "property": "Bader charges", "method": {"name": "r²SCAN, with Bader's analysis of the density", "program": "our DFT code", "known_error": "In our tests on over 100 crystals, our DFT code's and VASP's mean charges of an element differed by 0.01 e in the median, and by about 0.3 e at most, in perchlorates, where our DFT code's match a calculation with all the electrons."}, "notes": ["Sites are numbered by element in the order of the structure's list, and are given only where an element's atoms differ by 0.05 e or more.", "A Bader charge is not an oxidation state: in a salt it's usually smaller, and in an alloy it also counts how the atoms share the space.", "Our own script averages the atoms' charges, and gives any maximum of the density on a bond between two like atoms of a non-metal or metalloid to those atoms.", "Electrons between the atoms, as in an electride, count as an atom's unless the density has a maximum there.", "The values leave out spin–orbit coupling.", "The remaining notes are on the crystal's structure and ground state.", "r²SCAN can give a metal moments that are too large, or that the real one lacks, and can choose the wrong order."], "structure": {"cell": {"a": 5.479, "b": 11.023, "c": 8.006}, "sites": [["Ti", "8j", 0.2196, 0.3603, 0], ["V", "4a", 0, 0, 0.25], ["Pt", "4b", 0.5, 0, 0.25], ["Pt", "8g", 0, 0.2461, 0.25], ["Pt", "8j", 0.216, 0.1066, 0]], "relaxed_in": "r²SCAN", "starting_structure": "a calculated one, made by putting other elements into a structure from the Materials Project or the Crystallography Open Database and relaxing it with the learned potential PET-OMat"}, "values": {"mean_charges_e": {"Ti": 1.62, "V": 1.28, "Pt": -0.91}, "charges_of_unlike_sites_e": {"Pt1": -0.92, "Pt2": -0.85, "Pt3": -0.96}, "mean_basin_volumes_Å3": {"Ti": 9.0, "V": 9.5, "Pt": 18.7}}, "ground_state": {"method": "r²SCAN", "program": "our DFT code", "energy_above_hull_meV_per_atom": 27, "magnetic_order": "antiferromagnetic"}, "run_times": {"this_property": ["Our DFT code, r²SCAN single point with Bader charges (32 atoms, 180 k-points, spin-polarised): 4.3 min on 16 vCPUs (AMD EPYC)."]}}